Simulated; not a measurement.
{"material": "amorphous Hf₇₂Al₂₀La₈ oxide", "family": "amorphous high-κ oxides", "design": {"base": "Hf", "second": "Al", "second_percent": 20, "third": "La", "third_percent": 8, "fourth": null, "fourth_percent": 0, "nitrogen": 0}, "nominal_atomic_percent": {"Al": 6.99, "Hf": 25.17, "La": 2.8, "O": 65.03}, "method": "One cell of this glass, which learned potentials quenched from the melt and DFT then relaxed. One cell's values scatter about the glass's. Springs kept the hot anions from pairing. So fast a quench leaves more disorder than a real glass has, and the composition may really crystallise or unmix. VASP then calculated the cells in r²SCAN+rVV10 at one k-point, without spin. A cell counts as relaxed if no force is over 0.15 eV/Å. A learned potential proposes how the ions follow a strain or a field, and directions in which it slides are pinned. That can leave one cell's modulus a fifth too high. The moduli are Voigt's averages, an upper bound. Neighbours are counted within 1.32 times the cation's usual distance to its three nearest anions, and their means are over the cations. The mean bond length averages each kind of bond's median. The formation energy is from the elements' crystals and molecules, whose runs had their own cutoff and k-meshes, with no correction. The electrons' responses are plain r²SCAN's. The spectrum is of independent electrons on a finer mesh, with the empty bands raised by HSE06's shift. Tauc's line is fitted where α is 30,000 to 200,000 per cm, and no gap is given where it ends well below the cells' lowest transitions. The index is at 633 nm, from ε∞ in a finite field, with that spectrum's dispersion.", "check_against_measurements": {"summary": "Against measurements on dense films and bulk glasses of oxides and oxynitrides, this method's mean error, and its root-mean-square error in a change, were: density 1% low and 5% (45 cases); Young's modulus 18% low and 21% (29 cases); index 1% high and 3% (34 cases); dielectric constant κ 3% low and 37% (76 cases); Tauc gap 13% low and 23% (31 cases, and 1 with no value). Over amorphous materials of all sorts, they were 1% high and 2% for 50 bond lengths, and 1% high and 13% for 53 coordination numbers. No formation energy or thermal conductivity was compared.", "properties": {"density": {"bar": "met", "least_change_taken_as_resolved": "12%"}, "Young's modulus": {"bar": "missed, with an error in a change of 21% (23% among films), against a bar of 11% and 64% for predicting no change", "least_change_taken_as_resolved": "26%"}, "refractive index": {"bar": "missed, with an error in a change of 4.1% among films, against a bar of 3.5% and 19% for predicting no change", "least_change_taken_as_resolved": "7%"}, "dielectric constant κ": {"bar": "missed, with an error in a change of 37% (45% among films), against a bar of 15% and 90% for predicting no change", "least_change_taken_as_resolved": "57%"}, "Tauc gap": {"bar": "missed, with an error in a change of 23%, against a bar of 9% and 39% for predicting no change", "least_change_taken_as_resolved": "26%"}, "mean bond length": {"bar": "missed, with an error in a change of 2.7% among films, against a bar of 2% and 22% for predicting no change", "least_change_taken_as_resolved": "4%"}, "mean coordination number": {"bar": "missed, with an error in a change of 13% (15% among films), against a bar of 10% and 69% for predicting no change", "least_change_taken_as_resolved": "17%"}}}, "atoms_in_the_cell": {"Al": 7, "Hf": 25, "La": 3, "O": 65}, "density_g_per_cm3": 8.016, "youngs_modulus_gpa": 138.441, "mean_coordination": 5.971, "mean_bond_length_angstrom": 2.106, "formation_energy_ev_per_atom": -3.645, "static_dielectric_constant": 16.821, "refractive_index": 2.009, "tauc_gap_ev": 5.623, "bulk_modulus_gpa": 145.165, "shear_modulus_gpa": 51.616, "electronic_dielectric_constant": 3.928, "hse06_gap_between_levels_at_gamma_ev": 5.412, "failures": [], "structure_from_the_learned_potential": {"cubic_cell_side_angstrom": 10.841, "positions_angstrom": {"Al": [[1.489, 8.395, 2.54], [9.086, 2.765, 3.059], [2.178, 9.261, 10.603], [4.598, 9.674, 1.459], [3.047, 1.208, 0.83], [3.578, 0.122, 8.648], [1.362, 3.276, 2.415]], "Hf": [[0.379, 0.67, 8.631], [2.554, 2.787, 6.868], [9.184, 3.476, 6.623], [9.604, 5.817, 9.112], [8.144, 0.166, 7.595], [10.119, 9.374, 4.167], [8.471, 6.072, 4.101], [5.866, 2.345, 7.372], [8.66, 2.799, 10.328], [9.585, 8.835, 10.06], [10.435, 5.765, 1.481], [6.116, 5.547, 7.068], [7.369, 8.924, 1.557], [4.075, 1.013, 4.382], [4.475, 4.648, 3.68], [7.677, 0.471, 4.394], [4.945, 4.116, 10.359], [2.019, 9.278, 6.065], [2.461, 6.227, 8.396], [8.468, 7.929, 6.816], [7.066, 5.219, 1.446], [5.84, 1.7, 1.764], [5.792, 8.325, 9.166], [0.109, 1.566, 5.076], [10.467, 0.493, 1.267]], "La": [[3.559, 6.651, 0.965], [5.062, 7.853, 4.607], [1.096, 5.635, 5.118]], "O": [[4.786, 2.581, 3.26], [0.385, 10.376, 5.564], [2.047, 10.387, 7.852], [4.816, 9.826, 8.391], [2.166, 1.491, 5.171], [7.594, 8.384, 10.365], [3.942, 0.421, 2.174], [3.673, 6.533, 3.392], [3.022, 0.011, 10.357], [9.431, 5.162, 5.659], [1.297, 6.937, 1.646], [7.838, 6.265, 8.003], [8.135, 9.494, 3.339], [8.119, 6.98, 2.005], [8.89, 4.823, 0.08], [1.525, 1.65, 1.548], [0.82, 4.328, 1.168], [7.447, 1.908, 2.951], [10.163, 7.035, 10.706], [8.712, 4.475, 2.692], [10.435, 6.157, 3.421], [9.904, 1.398, 7.125], [1.286, 8.322, 4.292], [4.897, 5.436, 5.499], [4.809, 8.593, 0.019], [7.236, 9.172, 7.821], [5.529, 4.064, 8.442], [0.195, 9.547, 2.325], [2.187, 7.412, 6.691], [6.172, 10.646, 1.122], [6.88, 1.009, 6.256], [8.656, 10.02, 5.803], [0.039, 2.899, 3.485], [2.787, 9.054, 1.494], [8.96, 10.093, 0.763], [1.553, 2.194, 8.443], [9.359, 2.198, 1.364], [9.261, 3.802, 8.621], [0.611, 5.596, 8.493], [5.52, 8.489, 2.455], [7.422, 1.689, 8.81], [9.659, 10.15, 8.546], [9.511, 7.696, 5.1], [10.207, 1.452, 10.151], [0.517, 3.312, 6.126], [6.508, 5.507, 3.419], [3.309, 5.114, 9.948], [4.912, 4.701, 1.624], [4.473, 2.409, 5.841], [4.303, 2.326, 0.363], [2.479, 4.082, 3.554], [0.555, 9.991, 10.482], [4.919, 6.879, 8.054], [8.909, 2.322, 4.933], [9.853, 0.562, 3.491], [7.09, 6.936, 5.63], [2.39, 7.779, 9.746], [7.149, 3.78, 6.542], [6.08, 5.833, 10.629], [2.726, 4.71, 6.973], [6.819, 3.147, 0.504], [5.794, 0.067, 4.046], [9.835, 7.708, 8.262], [3.624, 9.872, 5.141], [4.083, 1.727, 8.192]]}}, "structure_relaxed_by_dft": {"cubic_cell_side_angstrom": 10.816, "positions_angstrom": {"Al": [[1.491, 8.367, 2.537], [9.056, 2.765, 3.058], [2.17, 9.24, 10.584], [4.589, 9.649, 1.456], [3.037, 1.21, 0.823], [3.58, 0.1, 8.629], [1.353, 3.261, 2.411]], "Hf": [[0.378, 0.676, 8.608], [2.545, 2.782, 6.837], [9.175, 3.469, 6.604], [9.589, 5.81, 9.077], [8.115, 0.16, 7.58], [10.098, 9.344, 4.152], [8.447, 6.073, 4.094], [5.852, 2.335, 7.351], [8.641, 2.799, 10.306], [9.576, 8.821, 10.043], [10.404, 5.751, 1.47], [6.11, 5.526, 7.053], [7.351, 8.897, 1.552], [4.058, 1.011, 4.363], [4.474, 4.622, 3.677], [7.662, 0.463, 4.378], [4.928, 4.102, 10.331], [2.013, 9.267, 6.055], [2.485, 6.219, 8.37], [8.451, 7.929, 6.798], [7.047, 5.203, 1.439], [5.832, 1.688, 1.757], [5.8, 8.264, 9.152], [0.103, 1.553, 5.065], [10.44, 0.5, 1.268]], "La": [[3.557, 6.638, 0.967], [5.019, 7.82, 4.612], [1.104, 5.645, 5.109]], "O": [[4.777, 2.576, 3.238], [0.37, 10.345, 5.561], [2.041, 10.36, 7.842], [4.805, 9.765, 8.375], [2.155, 1.465, 5.157], [7.587, 8.362, 10.346], [3.933, 0.421, 2.166], [3.632, 6.498, 3.397], [3.028, 0.002, 10.338], [9.416, 5.168, 5.66], [1.29, 6.926, 1.62], [7.801, 6.271, 8.003], [8.119, 9.458, 3.338], [8.111, 6.96, 2.004], [8.867, 4.812, 0.085], [1.517, 1.636, 1.553], [0.805, 4.303, 1.156], [7.427, 1.911, 2.949], [10.144, 7.013, 10.669], [8.695, 4.474, 2.696], [10.408, 6.171, 3.406], [9.881, 1.4, 7.101], [1.294, 8.3, 4.287], [4.886, 5.431, 5.484], [4.811, 8.569, 0.022], [7.216, 9.153, 7.819], [5.497, 4.053, 8.411], [0.21, 9.532, 2.321], [2.209, 7.4, 6.661], [6.158, 10.616, 1.11], [6.864, 1.007, 6.23], [8.633, 9.986, 5.796], [0.03, 2.886, 3.475], [2.789, 9.032, 1.496], [8.942, 10.062, 0.779], [1.546, 2.204, 8.425], [9.322, 2.198, 1.367], [9.229, 3.8, 8.602], [0.613, 5.599, 8.431], [5.502, 8.464, 2.46], [7.389, 1.68, 8.797], [9.637, 10.132, 8.529], [9.508, 7.677, 5.101], [10.179, 1.448, 10.131], [0.521, 3.308, 6.103], [6.49, 5.482, 3.414], [3.296, 5.106, 9.937], [4.9, 4.693, 1.615], [4.463, 2.421, 5.808], [4.29, 2.326, 0.361], [2.474, 4.052, 3.549], [0.555, 9.98, 10.47], [4.878, 6.839, 8.035], [8.883, 2.327, 4.92], [9.818, 0.557, 3.486], [7.075, 6.93, 5.621], [2.381, 7.771, 9.706], [7.134, 3.769, 6.533], [6.055, 5.845, 10.6], [2.737, 4.702, 6.951], [6.8, 3.143, 0.499], [5.779, 0.077, 4.01], [9.817, 7.701, 8.239], [3.625, 9.854, 5.138], [4.068, 1.703, 8.155]]}}, "run_times": ["melt and quench on the learned potential PET-MAD-S 1.6 (with VASP's single points, to correct its pressure), 6 runs (100 to 103 atoms): 3,838 to 7,749 s each on 4 vCPUs (AMD EPYC, Intel Xeon).", "r²SCAN+rVV10 relaxation in VASP, 6 runs (100 to 103 atoms): 350 to 3,357 s each on 16 vCPUs (AMD EPYC, Intel Xeon).", "r²SCAN response to a field in VASP, 4 runs (100 to 103 atoms): 1,027 to 2,878 s each on 16 vCPUs (AMD EPYC, Intel Xeon).", "r²SCAN+rVV10 force constants in VASP, 4 runs (100 to 103 atoms): 614 to 1,215 s each on 16 vCPUs (AMD EPYC, Intel Xeon).", "r²SCAN+rVV10 elastic constants in VASP, 5 runs (100 to 103 atoms): 1,028 to 2,145 s each on 16 vCPUs (AMD EPYC, Intel Xeon).", "HSE06 levels in VASP, 4 runs (100 to 103 atoms): 189 to 430 s each on 16 vCPUs (AMD EPYC, Intel Xeon).", "r²SCAN optical spectrum in VASP, 4 runs (100 to 103 atoms): 740 to 1,068 s each on 16 vCPUs (AMD EPYC, Intel Xeon).", "r²SCAN+rVV10 elastic constants in VASP, with no result: 1,677 s on 16 vCPUs (AMD EPYC)."]}